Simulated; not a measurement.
{"formula": "Tl3CeY2Te6", "space_group": "C2/m", "property": "band gap", "method": {"name": "HSE06, without phonons or spin–orbit coupling", "program": "dft", "known_error": "We have no test on such magnets, and in our tests on 44 magnetic insulators of 3d metals HSE06 missed the measured gap by 0.7 eV on average."}, "notes": ["Whether the gap is direct is judged in the zone of the magnetic cell, which is twice as large as the crystal's primitive cell and folds its bands.", "Spin–orbit coupling, which is left out, splits a partly filled f shell, and may change this gap markedly.", "The remaining notes are on the crystal's structure and ground state.", "r²SCAN leaves the 4f electron of trivalent Ce at the Fermi level, which can make an insulator a metal. A partly filled 4f shell has several states in r²SCAN, and a calculation can end in one that is up to 0.1 eV per atom above the lowest.", "r²SCAN+rVV10 can choose the wrong magnetic order, or give one to a crystal that really has none."], "caution": "The crystal's structure or ground state is in some doubt; see the notes after the results.", "structure": {"cell": {"a": 7.75, "b": 13.418, "c": 8.473, "beta": 107.75}, "sites": [["Tl", "2a", 0, 0, 0], ["Tl", "4g", 0, 0.3362, 0], ["Ce", "2d", 0, 0.5, 0.5], ["Y", "4h", 0, 0.1671, 0.5], ["Te", "4i", 0.2296, 0, 0.7163], ["Te", "8j", 0.2443, 0.3289, 0.7193]], "relaxed_in": "r²SCAN+rVV10", "starting_structure": "a calculated one from the Alexandria database"}, "values": {"band_gap_eV": 1.12, "gap_type": "indirect", "least_direct_gap_eV": 1.78, "band_gap_with_spin_orbit_eV": null}, "ground_state": {"method": "r²SCAN+rVV10", "program": "dft", "energy_above_hull_meV_per_atom": 2, "band_gap_eV": 0.85, "band_gap_with_spin_orbit_eV": 0.75, "magnetic_order": "antiferromagnetic", "kind_of_order_is_decided_in_this_method": false}, "notes_on_the_results": {"notes": ["HSE06 with spin–orbit coupling isn't set up here for magnets. The change that the coupling makes in r²SCAN+rVV10 would leave a gap of 1.02 eV, but what it does to this partly filled shell there needn't hold in HSE06.", "The remaining notes are on the crystal's structure and ground state.", "The magnetic order is undecided, since the states that were compared may fill their orbitals differently."]}, "run_times": {"this_property": ["HSE06 single point with band energies, 2 runs (24 atoms, 12 k-points, bands at 4 k-points, spin-polarised): 16 to 51 min each on 32 vCPUs (Intel Xeon).", "PBEsol+U single point, 2 runs (24 atoms, 4 k-points, spin-polarised): 39 to 62 s each on 4 vCPUs (Intel Xeon).", "PBEsol+U single point (24 atoms, 4 k-points, spin-polarised): 78 s on 16 vCPUs (Intel Xeon).", "PBEsol+U search for the lowest filling of the orbitals (24 atoms, 4 k-points, spin-polarised, light settings): 3.1 min on 4 vCPUs (Intel Xeon).", "Together these used 37 vCPU-hours."]}}